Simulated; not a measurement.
{"formula": "Na2Co2B12O21", "space_group": "C2/c", "property": "refractive index and optical absorption", "method": {"name": "r²SCAN+U by independent particles, moved to HSE06's gap, without excitons, local fields, phonons or spin–orbit coupling", "program": "dft", "known_error": "We have no test on magnets, and in our tests on 54 other crystals with direct gaps over 1.2 eV, it missed the refractive index measured below the gap by 3% on average."}, "notes": ["In a magnet one shift for all transitions is crude, and those within an ion's own shell, which colour many such crystals, are missing.", "The onsets share the error of HSE06's gap. In our tests on 44 magnetic insulators of 3d metals, HSE06 missed the measured gap, mostly an edge of absorption, by 0.7 eV on average, and was usually too wide.", "The remaining notes are on the crystal's structure and ground state.", "In our tests on oxides, the gap in r²SCAN with a U missed measured ones by 0.5 eV on average, and was about as often too wide as too narrow.", "r²SCAN+U can choose the wrong magnetic order, or give one to a crystal that really has none."], "caution": "Some of these results are doubtful; see the notes after them.", "values": {"refractive_index_at_long_wavelengths": 1.6, "electronic_permittivity": 2.55, "refractive_index_at_589_nm": 1.61, "refractive_index_at_589_nm_by_polarisation": {"at 4° from a": 1.58, "along b": 1.6, "nearly perpendicular to the ab plane": 1.64}, "birefringence_at_long_wavelengths": 0.057, "birefringence_at_589_nm": 0.059, "abbe_number": 75, "onset_of_direct_absorption_at_1_per_μm_eV": 5.09, "onset_above_band_gap_eV": 0.23, "onset_of_direct_absorption_at_10_per_μm_eV": 8.17, "direct_absorption_at_589_nm_per_μm": 0, "efficiency_of_an_ideal_solar_cell_0.5_μm_thick_by_direct_absorption_percent": 0.0}, "structure": {"cell": {"a": 22.721, "b": 4.566, "c": 17.143, "beta": 123.82}, "sites": [["Na", "8f", 0.1409, 0.0479, 0.4914], ["Co", "8f", 0.0478, 0.0061, 0.1054], ["B", "8f", 0.0143, 0.4495, 0.8271], ["B", "8f", 0.0566, 0.4821, 0.9924], ["B", "8f", 0.0883, 0.1449, 0.798], ["B", "8f", 0.1609, 0.4693, 0.1556], ["B", "8f", 0.1652, 0.2498, 0.2941], ["B", "8f", 0.2453, 0.3703, 0.8175], ["O", "4e", 0, 0.3761, 0.25], ["O", "8f", 0.0274, 0.3735, 0.4069], ["O", "8f", 0.0409, 0.2017, 0.9959], ["O", "8f", 0.0492, 0.2349, 0.706], ["O", "8f", 0.0769, 0.2586, 0.8615], ["O", "8f", 0.1038, 0.366, 0.5744], ["O", "8f", 0.1327, 0.2699, 0.1988], ["O", "8f", 0.1436, 0.0535, 0.3336], ["O", "8f", 0.1949, 0.2824, 0.1213], ["O", "8f", 0.208, 0.32, 0.7239], ["O", "8f", 0.2208, 0.43, 0.3549]], "relaxed_in": "r²SCAN+U (U = 2.3 eV on Co)", "starting_structure": "a measured one from the Crystallography Open Database"}, "ground_state": {"method": "r²SCAN+U", "program": "dft", "energy_above_hull_meV_per_atom": 3, "magnetic_order": "antiferromagnetic"}, "notes_on_the_results": {"notes": ["Every transition is moved up by 1.27 eV, which makes the least direct gap 4.86 eV, as in HSE06. That is also its band gap.", "The transition across r²SCAN+U's least direct gap is forbidden or nearly so: its Kane energy 2|p|²/m is under 0.01 eV. No transition at that point up to 3.0 eV higher has a mean Kane energy of 1 eV.", "Some polarisation reaches 1 per μm at 4.88 eV, but from 5.20 to 5.36 eV none does, and only at 6.28 eV do they all. The first polarisation lies along b and the last perpendicular to the bc plane, 90° apart. In between, the strongest absorption falls back to 0.00 per μm, at 5.00 eV.", "Up to 12 eV, the mean ε₂, smoothed by 0.1 eV, has a peak of 2.2 at 10.8 eV.", "A weaker band lies below the main absorption, and the onset at 1 per μm may be either's."]}, "run_times": {"this_property": ["HSE06 single point with band energies (148 atoms, 4 k-points, bands at 2 k-points, spin-polarised): 7.2 min on 32 vCPUs (Intel Xeon).", "r²SCAN+U single point with independent-particle optics (148 atoms, 30 k-points, 824 bands, k·p interpolation between the k-points, spin-polarised): 11 min on 32 vCPUs (Intel Xeon).", "r²SCAN+U single point with independent-particle optics (148 atoms, 30 k-points, 1 k-point for the optics, 262 empty bands, spin-polarised): 10 min on 32 vCPUs (AMD EPYC).", "Together these used 15 vCPU-hours."]}}